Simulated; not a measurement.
{"formula": "BiInS", "space_group": "C2/m", "property": "vacancy", "of": {"defect": "In vacancy", "charge": 0}, "method": {"name": "r²SCAN+rVV10 supercell, relaxed in a fixed cell", "program": "dft", "known_error": "In 25 pure metals the vacancy's energy was 0.3 eV from the measured one on average and up to 1.1 eV off, and five vacancies other than O's in compounds with a gap were 0.2 to 1.1 eV too low; no alloy or metallic compound was checked, and of magnetic compounds only two oxides, whose O vacancies were 0.3 and 0.9 eV too high."}, "notes": ["It is in a supercell of 60 atoms that repeats every 12.5 Å.", "In the compound the chemical potential of In is at most its element's, and wherever it is lower, the vacancy costs less by as much.", "This functional tends to spread holes that may really be localised, with a distortion and a deep level, and no starting structure was made to localise a single one.", "Only the neutral defect was calculated, though in a crystal with a gap a charged one may cost less.", "The values leave out spin–orbit coupling.", "The remaining notes are on the crystal's structure and ground state.", "The ground state's two gaps alone don't show whether spin–orbit coupling has inverted the bands.", "Without spin–orbit coupling, the gap in r²SCAN+rVV10 of a compound of Pb, Bi or Po can be far wider than the real one, as it is in PbTe and Bi₂Te₃.", "With spin–orbit coupling a gap in r²SCAN+rVV10 is usually too narrow, unless the bands are inverted, so it needn't be nearer the real one than the gap without."], "caution": "The crystal's structure or ground state is in some doubt; see the notes after the results.", "structure": {"cell": {"a": 12.484, "b": 4.084, "c": 7.803, "beta": 115.59}, "sites": [["Bi", "4i", 0.1512, 0, 0.4435], ["In", "4i", 0.1706, 0, 0.0924], ["S", "4i", 0.3873, 0, 0.1292]], "relaxed_in": "r²SCAN+rVV10", "starting_structure": "a calculated one from the Alexandria database"}, "values": {"formation_energy_with_its_atom_put_in_its_element_eV": 1.79, "the_same_with_no_atom_moved_eV": 3.5, "element_as": "fcc In (space group Fm-3m)", "change_of_net_moment_muB": null}, "ground_state": {"method": "r²SCAN+rVV10", "program": "dft", "energy_above_hull_meV_per_atom": 50, "magnetic_order": "none"}, "notes_on_the_results": {"notes": ["Relaxing moves the nearest atoms: 3 S by between 0.22 Å inwards and 0.17 Å outwards; 1 Bi by 1.71 Å inwards. The distances that shorten by 0.4 Å or more, to under 3.6 Å, are 1 Bi–S from 4.58 to 2.65 Å and 2 Bi–S from 4.74 to 3.52 Å.", "It has no moment in this cell, where both spins share an odd number of electrons equally, though a lone vacancy would have at least one unpaired. The crystal's gap in r²SCAN+rVV10 is 0.74 eV, and the vacancy leaves 1.0 holes in the valence band or near it. Electrons or holes crowd the band of so small a cell, and an estimate of that, 0.04 eV, has been taken off the energy.", "A learned potential (PET-OMat) gave DFT its first guess. It also pushed the atoms around this vacancy to look for other minima, and the lowest that it reached in that way led DFT to the same energy as another starting structure. Also relaxed: the same site from the undistorted crystal, 1.10 eV higher (its largest move is In's 0.29 Å).", "The remaining notes are on the crystal's structure and ground state.", "The crystal lies 50 meV per atom above another structure of this formula, one built by analogy with a form of BiInTe, in space group Pnma."]}, "run_times": {"this_property": ["The learned potential PET-OMat, relaxations of a supercell with a vacancy (59 atoms, 1 defect position): 58 s on 16 vCPUs (AMD EPYC).", "r²SCAN+rVV10 relaxation in a fixed cell, 4 runs (9 k-points): from 41 s (59 atoms, 6 steps) to 93 s (59 atoms, 11 steps) on 16 vCPUs (AMD EPYC), summing to 4.2 min.", "r²SCAN+rVV10 single point, 8 runs (59 atoms): from 31 s (9 k-points) to 65 s (9 k-points, spin-polarised) on 16 vCPUs (AMD EPYC), summing to 7.0 min.", "r²SCAN+rVV10 single point, 2 runs (6 atoms): 9 s (90 k-points) and 14 s (270 k-points) on 4 vCPUs (AMD EPYC).", "r²SCAN+rVV10 single point (59 atoms, 9 k-points, spin-polarised): 2.9 min on 16 vCPUs (Intel Xeon).", "r²SCAN+rVV10 single point (59 atoms, 9 k-points, spin-polarised): 8.5 min on 4 vCPUs (Intel Xeon).", "Together these used 4.6 vCPU-hours.", "Its runs, timed or not, include those on the perfect crystal, but not any shared ones behind its element's energy."]}}